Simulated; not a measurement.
{"formula": "FrZnVP6O18", "space_group": "P1", "property": "Bader charges", "method": {"name": "r²SCAN+U (U = 1 eV on V), with Bader's analysis of the density", "program": "our DFT code", "known_error": "In our tests on over 100 crystals, our DFT code's and VASP's mean charges of an element differed by 0.01 e in the median, and by about 0.3 e at most, in perchlorates, where our DFT code's match a calculation with all the electrons."}, "notes": ["Sites are numbered by element in the order of the structure's list, and are given only where an element's atoms differ by 0.05 e or more.", "A Bader charge is not an oxidation state: in a salt it's usually smaller, and in an alloy it also counts how the atoms share the space.", "Our own script averages the atoms' charges, and gives any maximum of the density on a bond between two like atoms of a non-metal or metalloid to those atoms.", "The values leave out spin–orbit coupling.", "The remaining notes are on the crystal's structure and ground state.", "Nearly all the compounds of Fr from which the hull is built are copies of like elements' compounds, so a missing competing phase is likelier than usual.", "In our tests on oxides, the gap in r²SCAN with a U missed measured ones by 0.5 eV on average, and was about as often too wide as too narrow.", "r²SCAN+U can choose the wrong magnetic order, or give one to a crystal that really has none."], "caution": "The crystal's structure or ground state is in some doubt; see the notes after the results.", "values": {"mean_charges_e": {"Fr": 0.95, "Zn": 1.5, "V": 2.1, "P": 3.88, "O": -1.55}, "charges_of_unlike_sites_e": {"O1": -1.6, "O2": -1.61, "O3": -1.53, "O4": -1.52, "O5": -1.61, "O6": -1.51, "O7": -1.52, "O8": -1.52, "O9": -1.51, "O10": -1.52, "O11": -1.52, "O12": -1.53, "O13": -1.51, "O14": -1.6, "O15": -1.51, "O16": -1.53, "O17": -1.6, "O18": -1.6}, "mean_basin_volumes_Å3": {"Fr": 43.1, "Zn": 8.3, "V": 8.0, "P": 2.9, "O": 16.6}}, "structure": {"cell": {"a": 6.342, "b": 8.481, "c": 8.446, "alpha": 104.78, "beta": 102.9, "gamma": 104.53}, "sites": [["Fr", "1a", -0.0274, 0.0133, 0.0097], ["Zn", "1a", 0.4593, 0.8334, 0.2644], ["V", "1a", 0.444, 0.2735, 0.8158], ["P", "1a", 0.3527, 0.6472, 0.854], ["P", "1a", 0.346, 0.8677, 0.6287], ["P", "1a", 0.5502, 0.2395, 0.4453], ["P", "1a", 0.5421, 0.4611, 0.2213], ["P", "1a", 0.9462, 0.3418, 0.7518], ["P", "1a", 0.9514, 0.7648, 0.3185], ["O", "1a", 0.0853, 0.5417, 0.8075], ["O", "1a", 0.0836, 0.8018, 0.5171], ["O", "1a", 0.1137, 0.7792, 0.217], ["O", "1a", 0.1069, 0.2405, 0.7665], ["O", "1a", 0.3594, 0.7055, 0.6897], ["O", "1a", 0.3773, 0.0192, 0.7814], ["O", "1a", 0.418, 0.8023, 0.006], ["O", "1a", 0.3958, 0.5715, 0.2143], ["O", "1a", 0.4077, 0.23, 0.5644], ["O", "1a", 0.4887, 0.5258, 0.8533], ["O", "1a", 0.4975, 0.0887, 0.2916], ["O", "1a", 0.5066, 0.8895, 0.5271], ["O", "1a", 0.4813, 0.3046, 0.0656], ["O", "1a", 0.5387, 0.4022, 0.3866], ["O", "1a", 0.7803, 0.3189, 0.8515], ["O", "1a", 0.7995, 0.8718, 0.3101], ["O", "1a", 0.8066, 0.5642, 0.266], ["O", "1a", 0.8165, 0.299, 0.5544]], "relaxed_in": "r²SCAN+U (U = 1 eV on V)", "starting_structure": "a guess, made by putting other elements into another crystal's structure, with its cell estimated from like compounds, by learned potentials and a fit to DFT's volumes"}, "ground_state": {"method": "r²SCAN+U", "program": "our DFT code", "energy_above_hull_meV_per_atom": 0, "magnetic_order": "ferromagnetic", "kind_of_order_is_decided_in_this_method": false}, "notes_on_the_results": {"notes": ["The basins leave out 7% of the cell, where the density is under 0.001 electrons per bohr³.", "The remaining notes are on the crystal's structure and ground state.", "The magnetic order is undecided, since the lowest states are too close to rank with confidence."]}, "run_times": {"this_property": ["Our DFT code, r²SCAN+U single point with Bader charges (27 atoms, 96 k-points, spin-polarised): 3.4 min on 16 vCPUs (Intel Xeon)."]}}